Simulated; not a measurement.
{"formula": "AlCrTe4", "space_group": "P2/m", "property": "altermagnetism and spin splitting", "method": {"name": "r²SCAN+rVV10", "program": "dft", "known_error": "Its classing of a given order agreed with a second analysis for all 137 antiferromagnets in our tests, so it is as sure as the calculated order and structure."}, "notes": ["These values belong to the calculated collinear order, which may well not be the real one, and another order would have others.", "The values leave out spin–orbit coupling.", "The remaining notes are on the crystal's structure and ground state.", "r²SCAN+rVV10 can give a metal moments that are too large, or that the real one lacks, and can choose the wrong order."], "caution": "The crystal's structure or ground state is in some doubt; see the notes after the results.", "values": {"is_altermagnet": false, "largest_spin_moment_within_a_sphere_μB": 2.98}, "structure": {"cell": {"a": 6.608, "b": 3.807, "c": 6.874, "beta": 109.87}, "sites": [["Al", "1a", 0, 0, 0], ["Cr", "1f", 0, 0.5, 0.5], ["Te", "2m", 0.2474, 0, 0.748], ["Te", "2n", 0.2552, 0.5, 0.2666]], "relaxed_in": "r²SCAN+rVV10", "starting_structure": "a calculated one from the Alexandria database"}, "ground_state": {"method": "r²SCAN+rVV10", "program": "dft", "energy_above_hull_meV_per_atom": 106, "magnetic_order": "antiferromagnetic"}, "notes_on_the_results": {"notes": ["In the calculated order, spins are parallel out to 3.81 Å, and opposed in all of the Cr–Cr pairs at 6.61 Å and in all at 6.87 Å. The real crystal's pattern can be another.", "It isn't an altermagnet, since a translation takes one spin's atoms to the other's, which makes the two spins' bands the same at every k-point. None of the orders that were searched is one.", "The remaining notes are on the crystal's structure and ground state.", "Started from a learned potential's guess instead, DFT relaxes the crystal into another form, with space group P2/m and 27.56 Å³ per atom, which is 14 meV per atom lower, and which the energy above the hull doesn't count."]}}